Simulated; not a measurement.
{"formula": "BaPd(SeO3)2", "space_group": "C2/c", "property": "dielectric response", "method": {"name": "r²SCAN perturbation theory, at 0 K", "program": "dft", "known_error": "In our tests against measurements, in r²SCAN, electronic permittivities under 5, in transition metals' compounds, were typically 10% off (4 crystals), and static ones under 20 were 4% off (85, mostly measured at room temperature)."}, "notes": ["The indices and the reflectance, at normal incidence, hold well below the gap and above the vibrations, and the polarisability is by Clausius and Mossotti's relation. A single permittivity is a mean over directions, and the single index and the reflectance follow from the mean electronic permittivity. The principal indices are listed lowest first, and the birefringence is their spread.", "Tensors have x along a and y in the plane of a and b, and a Born tensor is that of the atom at its site's listed position, with a row for each direction of the field. An element's sites are numbered in the structure's order.", "The listed frequencies are harmonic, at Γ and transverse, with each degenerate set given once. Stability away from Γ wasn't calculated.", "The remaining notes are on the crystal's structure and ground state.", "In our tests on compounds of Rh, Ir, Pd, Pt or Au with oxygen or a halogen, the gap in r²SCAN was typically 30 to 50% narrower than HSE06's, which may itself be too wide."], "structure": {"cell": {"a": 8.332, "b": 5.212, "c": 15.933, "beta": 91.34}, "sites": [["Ba", "4e", 0, 0.034, 0.25], ["Pd", "4a", 0, 0, 0], ["Se", "8f", 0.1371, 0.4904, 0.0913], ["O", "8f", 0.0424, 0.217, 0.6023], ["O", "8f", 0.032, 0.2948, 0.4191], ["O", "8f", 0.1874, 0.4412, 0.1925]], "relaxed_in": "r²SCAN", "starting_structure": "a calculated one from the Materials Project"}, "values": {"static_permittivity": 7.81, "electronic_permittivity": 3.61, "ionic_permittivity": 4.2, "refractive_index": 1.9, "principal_refractive_indices": [1.707, 1.917, 2.058], "birefringence": 0.35, "reflectance_below_the_gap": 0.096, "electronic_polarisability_Å3_per_formula_unit": 19.2, "static_permittivity_tensor": [[6.21, 0, 0.96], [0, 10.3, 0], [0.96, 0, 6.94]], "electronic_permittivity_tensor": [[3.1, 0, 0.33], [0, 4.23, 0], [0.33, 0, 3.49]], "born_charges_e": [{"site": "Ba", "mean": 2.84, "tensor": [[2.54, 0, 0.05], [0, 2.47, 0], [0.1, 0, 3.5]]}, {"site": "Pd", "mean": 1.45, "tensor": [[0.23, -0.18, 0.38], [-0.6, 2.38, -0.32], [0.09, -0.12, 1.74]]}, {"site": "Se", "mean": 2.81, "tensor": [[2.31, -0.03, 0.64], [0.49, 3.83, 0.19], [1.07, -0.26, 2.31]]}, {"site": "O1", "mean": -1.64, "tensor": [[-0.88, -0.6, 0], [-1.03, -2.74, -0.09], [-0.28, -0.49, -1.3]]}, {"site": "O2", "mean": -1.64, "tensor": [[-1.44, 0.61, -0.04], [1.22, -2.25, 0.47], [-0.52, 0.53, -1.21]]}, {"site": "O3", "mean": -1.68, "tensor": [[-1.36, -0.03, -0.82], [-0.16, -1.26, 0.26], [-0.37, 0.35, -2.42]]}], "infrared_active_frequencies_cm-1": [44, 49, 71, 74, 81, 114, 119, 131, 166, 168, 183, 186, 223, 230, 280, 280, 303, 311, 357, 362, 510, 512, 585, 600, 628, 632, 698, 727, 809, 841], "permittivity_that_each_adds": [0.1, 0.09, 0.9, 0.41, 0.02, 0.25, 0.02, 0.74, 0.01, 0.03, 0.0, 0.0, 0.19, 0.04, 0.02, 0.11, 0.13, 0.0, 0.04, 0.15, 0.02, 0.02, 0.1, 0.0, 0.06, 0.45, 0.19, 0.04, 0.07, 0.0], "other_optical_frequencies_cm-1": [31, 49, 68, 71, 96, 108, 115, 122, 143, 151, 158, 237, 248, 262, 269, 357, 359, 478, 481, 549, 549, 645, 645, 734, 736, 842, 843], "highest_polar_longitudinal_frequency_cm-1": 844}, "ground_state": {"method": "r²SCAN", "program": "dft", "energy_above_hull_meV_per_atom": 0, "magnetic_order": "none"}, "notes_on_the_results": {"notes": ["Of the 4.20 that the ions add to the mean permittivity, 0.90 comes from the vibration at 71 cm⁻¹ (kinetic energy 56% Ba, 19% Pd and 16% O), 0.74 from that at 131 cm⁻¹ (70% Ba, 12% Se and 11% O) and 0.45 from that at 632 cm⁻¹ (85% O and 14% Se). The lowest vibration that adds 0.1 or more is at 44 cm⁻¹ (39% Se, 37% Pd and 22% O), and adds 0.10. The polar vibrations' mean frequency, weighted by what each adds and taken over inverse squares, is 100 cm⁻¹.", "The lowest optical vibration's kinetic energy is 47% Ba, 28% Se and 25% O, and the highest one's 85% O and 15% Se.", "The structure's symmetry forbids piezoelectricity."]}, "run_times": {"this_property": ["r²SCAN DFPT Γ-point phonons, permittivity and Born charges with their ground state (20 atoms, 48 k-points, further k-points of its own for the field's response): 67 s on 16 vCPUs (AMD EPYC)."]}}